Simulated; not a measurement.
{"formula": "La2MgCo5B2", "space_group": "P4/mbm", "property": "plasma frequency and Fermi velocity", "method": {"name": "r²SCAN", "program": "The DFT code and BoltzTraP2 26.3.1", "known_error": "In our tests on 28 metals, its plasma frequencies missed the measured ones by 13% in the median and were mostly too high, most of all in the magnets Fe and FeSn, at 1.7 and 2.6 times the measured."}, "notes": ["BoltzTraP2 interpolated the bands from 336 irreducible k-points. The sums over the Fermi surface are at 300 K, without spin–orbit coupling, averaged over magnetic domains. The plasma frequency is Drude's, unscreened. All electrons are taken to have one mean free path λ, which isn't calculated. Correlations that make electrons heavier are left out.", "These are the figures of the magnetic order that is given, and can change much with that order.", "The remaining notes are on the crystal's structure and ground state.", "r²SCAN puts the magnetic metals Cr, Fe and Co too low in energy beside many of their compounds, so one that has been made can seem unstable, most of all where that element is among its competing phases.", "A non-collinear magnetic order, of which none was calculated, may be lower.", "r²SCAN can give a metal moments that are too large, or that the real one lacks, and can choose the wrong order."], "caution": "The crystal's structure or ground state is in some doubt; see the notes after the results.", "structure": {"cell": {"a": 9.586, "c": 3.079}, "sites": [["La", "4g", 0.1803, 0.6803, 0], ["Mg", "2a", 0, 0, 0], ["Co", "2c", 0, 0.5, 0.5], ["Co", "8j", 0.0692, 0.2446, 0.5], ["B", "4g", 0.3854, 0.8854, 0]], "relaxed_in": "r²SCAN", "starting_structure": "a guess, made by putting other elements into a known structure and scaling its cell"}, "values": {"plasma_frequency_eV": 2.44, "rms_fermi_velocity_1e5_m_per_s": 3.4, "resistivity_times_mean_free_path_1e-16_ohm_m2": 30.9, "lowest_plasma_frequency_eV": 1.96, "highest_plasma_frequency_eV": 3.2, "resistivity_times_mean_free_path_along_best_axis_1e-16_ohm_m2": 18.9, "resistivity_times_mean_free_path_along_worst_axis_1e-16_ohm_m2": 45.3, "spin_polarisation_of_current_percent": 46}, "ground_state": {"method": "r²SCAN", "program": "dft", "energy_above_hull_meV_per_atom": 222, "magnetic_order": "ferrimagnetic", "kind_of_order_is_decided_in_this_method": false}, "notes_on_the_results": {"notes": ["The plasma frequency is 1.96 eV in the ab plane and 3.20 along c, with a root mean square of 2.44.", "The resistivity times λ is 45.3 × 10⁻¹⁶ Ω m² in the ab plane and 18.9 along c, with a harmonic mean of 30.9.", "The mean plasma frequency is 2.09 eV for the majority spin and 1.27 eV for the minority spin, which add in squares. In these sums the two spins have 0.16 and 0.12 states per eV and atom, with root-mean-square velocities of 3.79 and 2.74 × 10⁵ m/s. With one relaxation time, the current's spin polarisation is 46%, in favour of the majority spin.", "The remaining notes are on the crystal's structure and ground state.", "The magnetic order is undecided, since the lowest states are too close to rank with confidence.", "In its magnetic order, a distortion strains the crystal by up to 0.2% and shifts atoms by up to 0.04 Å, which is averaged out in the structure that is given."]}, "run_times": {"this_property": ["r²SCAN single point with band energies, 5 runs (20 atoms, 320 k-points, spin-polarised): from 2.2 min (bands at 61 k-points) to 5.3 min (bands at 336 k-points) on 16 vCPUs (Intel Xeon), summing to 21 min.", "BoltzTraP2, band interpolation and Boltzmann transport, 3 runs (20 atoms, 18 bands): from 4 s (61 irreducible k-points) to 4 s (336 irreducible k-points) on 4 vCPUs (AMD EPYC), summing to 12 s.", "Together these used 5.5 vCPU-hours."]}}